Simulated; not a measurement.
{"formula": "MnFe3", "space_group": "P6_3/mmc", "property": "electric field gradients and quadrupole couplings", "method": {"name": "r²SCAN", "program": "dft", "known_error": "In our tests on 74 crystals, none a known magnet or with a U, 83 quadrupole couplings lay typically 10% from the measured ones, but small ones can be far off, and in four salts with nearly degenerate d orbitals Fe's Mössbauer splittings were mostly 1.6 to 3 times too large."}, "notes": ["The gradients are for atoms at rest. Vzz is the tensor's principal value of largest size. A coupling is the size of eQVzz/h, for the isotope's tabulated quadrupole moment Q (Stone, IAEA, INDC(NDS)-0833, 2021). A site's number counts its element's sites in the structure's order.", "The gradients are those of the magnetic state, whose order, uneven filling of the orbitals or slight distortion can give a site a gradient or an asymmetry that the structure's symmetry forbids. Where it makes a site's atoms differ, the largest is given. An NQR line leaves out the hyperfine field of that order, which would split it.", "The remaining notes are on the crystal's structure and ground state.", "r²SCAN puts the magnetic metals Cr, Fe and Co too low in energy beside many of their compounds, so one that has been made can seem unstable, most of all where that element is among its competing phases.", "r²SCAN can give a metal moments that are too large, or that the real one lacks, and can choose the wrong order."], "caution": "Some of these results are doubtful; see the notes after them.", "values": {"sites": {"Mn1": {"Vzz_1e21_V_per_m2": -0.16, "asymmetry": 0.0, "Vzz_axis": "along c", "isotope": "55Mn", "quadrupole_coupling_size_MHz": 1.27, "highest_NQR_line_MHz": 0.382}, "Mn2": {"Vzz_1e21_V_per_m2": -0.03}, "Fe1": {"Vzz_1e21_V_per_m2": -5.32, "asymmetry": 0.01}, "Fe2": {"Vzz_1e21_V_per_m2": 1.65, "asymmetry": 0.19}}}, "structure": {"cell": {"a": 5.142, "c": 8.363}, "sites": [["Mn", "2a", 0, 0, 0], ["Mn", "2c", "1/3", "2/3", 0.25], ["Fe", "6g", 0.5, 0, 0], ["Fe", "6h", 0.8242, 0.6484, 0.25]], "relaxed_in": "r²SCAN", "starting_structure": "a calculated one from the Alexandria database"}, "ground_state": {"method": "r²SCAN", "program": "dft", "energy_above_hull_meV_per_atom": 127, "magnetic_order": "ferrimagnetic"}, "notes_on_the_results": {"notes": ["At Mn2, a coarser mesh of k-points changes the gradient by 22%.", "By Löwdin's projections, Mn1's d orbitals hold 5.51 electrons, and dxy + dx²−y² − (dxz + dyz)/2 − dz² is −0.01, with z along the axis of Vzz; Mn2's d orbitals hold 5.51 electrons, and dxy + dx²−y² − (dxz + dyz)/2 − dz² is −0.01, with z along the axis of Vzz. These counts move charge from anions to cations, so they compare only between sites with like neighbours, and to about 0.03 electron. A positive imbalance makes Vzz more positive, but uneven p orbitals, which aren't counted, often outweigh it.", "At Fe1 and Fe2, a coarser mesh of k-points may change the gradient by up to a quarter, or by 0.04 × 10²¹ V/m² where it is small.", "At Mn2 the asymmetry comes out as 0.00, with Vzz along c, and 55Mn's coupling and highest NQR line as 0.212 and 0.064 MHz. Only Vzz is given as a value, and it shows only that the gradient is near zero, since in a metal so small a one may be mostly the k-mesh's noise.", "The remaining notes are on the crystal's structure and ground state.", "Another structure of this formula, one from the Materials Project in space group P4/mmm, lies 48 meV per atom below the crystal."]}, "run_times": {"this_property": ["r²SCAN single point with electric field gradients, 2 runs (16 atoms, spin-polarised): 36 s (600 k-points) and 57 s (1,176 k-points) on 16 vCPUs (AMD EPYC).", "r²SCAN single point (16 atoms, 600 k-points, spin-polarised): 47 s on 16 vCPUs (AMD EPYC).", "Together these used 37 vCPU-minutes."]}}